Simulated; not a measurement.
{"formula": "Y5RhIr4", "space_group": "P4/mmm", "property": "magnetic ground state among collinear orders", "method": {"name": "r²SCAN", "program": "dft", "known_error": "On metals with no moment on V to Ni or in an f shell in our tests, it told rightly whether a magnet has a net moment or is an antiferromagnet in 4 of 7, gave moments to 7 of 18 that have no magnetic order, and made weak magnets' moments several times too large. Its competing phases and elements may have used any of our builds. Put on one zero, their energies agreed within 0.13 meV per atom in nine of ten, but about one magnetic run in fifty ended in another state."}, "notes": ["The moments are spins alone, and a site's is that within a sphere whose radius is about 0.4 of its atom's shortest bond.", "A label such as Ir1 counts that element's sites, in the structure's order."], "caution": "Some of these results are doubtful; see the notes after them.", "structure": {"cell": {"a": 3.432, "c": 16.941}, "sites": [["Y", "1a", 0, 0, 0], ["Y", "2g", 0, 0, 0.2001], ["Y", "2g", 0, 0, 0.3996], ["Rh", "1d", 0.5, 0.5, 0.5], ["Ir", "2h", 0.5, 0.5, 0.1001], ["Ir", "2h", 0.5, 0.5, 0.3012]], "relaxed_in": "r²SCAN", "starting_structure": "a calculated one from the Alexandria database"}, "values": {"magnetic_order": "antiferromagnetic", "kind_of_order_is_decided_in_this_method": false, "net_moment_μB_per_formula_unit": 0.0, "site_moments_μB": {"Rh": [0.05, -0.05], "Ir1": [0.22, -0.22], "Ir2": [0.23, -0.23]}, "list_of_orders": [{"order": "the ground state's order (spins opposed in all of the Ir1–Ir1 pairs at 3.39 Å, all of the Ir1–Ir2 pairs at 3.41 Å, none of the Ir1–Ir1 pairs at 3.43 Å and none of the Ir2–Ir2 pairs at 6.73 Å)", "energy_meV_per_magnetic_atom": -1.3}, {"order": "spins opposed in all of the Ir1–Ir1 pairs at 3.39 Å, all of the Ir1–Ir2 pairs at 3.41 Å, none of the Ir1–Ir1 pairs at 3.43 Å and all of the Ir2–Ir2 pairs at 6.73 Å", "energy_meV_per_magnetic_atom": -1.0}, {"order": "spins opposed in all of the Ir1–Ir1 pairs at 3.39 Å, half of the Ir1–Ir2 pairs at 3.41 Å, none of the Ir1–Ir1 pairs at 3.43 Å and none of the Ir2–Ir2 pairs at 6.73 Å", "energy_meV_per_magnetic_atom": -0.8}, {"order": "parallel spins", "energy_meV_per_magnetic_atom": 0}]}, "ground_state": {"method": "r²SCAN", "program": "dft", "energy_above_hull_meV_per_atom": 6}, "notes_on_the_results": {"notes": ["By their coarse meshes of k-points, the list's energies can be several meV off.", "The magnetic order is undecided, since the lowest states are too close to rank with confidence. One of them has a net moment of 0.5 μB per formula unit, and the values are for another. Spins are opposed in all of the Ir1–Ir1 pairs at 3.39 Å and in all of the Ir1–Ir2 pairs at 3.41 Å. DFT often gives a metal weak moments that the real one lacks, so this one's may not be real.", "This is the lowest state found from 28 collinear starts. The list's distances and energies, per Ir, are from rougher runs with fewer k-points, on the structure relaxed from parallel spins. With the full k-points, and relaxed only where that promised a gain, this state lies 1.8 meV per Ir below parallel spins. Relaxing this order promised next to no gain, so its structure is the one to which the parallel start relaxed. The list leaves out further states, from −0.5 up.", "Its bands and formation energy have no values with spin–orbit coupling, since the further runs for that didn't find the crystal's magnetic state again.", "The sizes of their spin moments in μB with the coupling, and in brackets without it, are: net 0.00 (0.33) per formula unit.", "The ground state leaves out spin–orbit coupling, which would change its few states at the Fermi level."]}}